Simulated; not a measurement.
{"material": "amorphous SiO₂/largely crystalline HfO₂ with an oxide layer of 50% Nd and 50% Sc, at 3.6×10¹⁴ cations/cm²", "family": "thinner and thicker dipole layers between amorphous silica and largely crystalline hafnia", "design": {"dopant": "Sc", "codopant": "Nd", "share": 50, "cations": 4}, "added_cations_1e14_per_cm2": {"Nd": 1.81, "Sc": 1.81}, "method": "Learned potentials made this structure. NEP89 quenched the two films, and PET-MAD relaxed them, and then, with every mass set to 25 u, melted the middle of the stack at 5000 K, held it at 3200 K for 4.5 ps, cooled it to 1400 K in 9 ps and then to 100 K, and relaxed it. r²SCAN in our DFT code at 500 eV (PAW, Γ point, dipole correction) then relaxed it for up to 12 steps, towards 0.12 eV/Å. Atoms tagged 0 stayed where the potentials put them, and those tagged 2 moved as one body. The undoped stacks' and crystalline oxides' values were calculated beforehand in our DFT code, with the same PAW files. A threshold shift is the vacuum step of a blank, which is the same stack with a layer of HfO₂, less this stack's. The learned potential is poor for open 4f shells, so it melted La in place of Nd, and only the DFT relaxation tells the two apart. There Nd is trivalent, with its 4f electrons held in the core, so their levels are left out of the gap. The blank's layer has as many cations as this one. What HSE06 adds to the blank is taken from a blank with eight. No cell was tested for whether bonds still join the silica to the hafnia.", "check_against_measurements": {"summary": "At these doses this method failed its check, on La, Al and Y. With 4 cations their shifts from the blank were 0.165 V off (root mean square), where predicting no shift gives 0.166, and with 12 they were 0.37 V off, against 0.29. From the stack with no layer, which wasn't the check's zero, they were 0.05 and 0.20 V off. At both doses the three came out in the measured order, and differences between them were 0.04 and 0.31 V off, against 0.26 and 0.47 for predicting none. The measured values were interpolated or scaled from other doses. The other elements, and the gap, thickness and energy, are unchecked.", "properties": {}}, "limits": "There is no silicon channel, gate metal or fixed charge, and the layer was put at the interface by hand. The potentials have no explicit long-range electrostatics. PET-MAD's energies favour large dipoles more than r²SCAN's do, so it probably exaggerates differences between layers. The slab's free faces can set its gap. The melt's height is fixed by an assumed volume for each oxide, which the added thickness mostly repeats.", "caution": "Some of these results are doubtful; see the notes after them.", "zero_of_the_shifts": "The blank only adds HfO₂ to HfO₂, which should shift nothing, yet its vacuum step lies 0.21 ± 0.05 V from that of the stack with no layer, for an unknown cause. So the zero of these shifts is unsure by about that much, and those from the blank were mostly more negative than the measured ones.", "cells": 127, "threshold_shift_V": {"mean": -0.239, "standard_error": 0.07}, "added_thickness_angstrom": {"mean": 1.202, "standard_error": 0.024}, "slab_gap_r2SCAN_plus_HSE06_opening_eV": {"mean": 5.134, "standard_error": 0.053}, "energy_per_cation_from_crystalline_oxide_eV": {"mean": -0.201, "standard_error": 0.064}, "single_cells_shifts_V": [-1.36, -0.49, -0.09, 0.5, 0.19, 0.18, 0.34, 0.0, -0.0, 0.46, -0.16, 0.3, 1.32, -0.75, -0.39, -0.06, 0.58, 0.28, 1.03, -1.27, -0.03, -0.38, -1.7, 0.09, 0.43, -0.31, 0.09, -0.58, 0.46, -1.89, 0.16, -0.66, -0.59, -0.87, -0.39, 0.09, -0.61, 1.15, -0.1, -0.05, 0.73, -0.81, -0.52, -0.26, 0.44, -0.44, -0.35, 0.27, -2.61, 0.09, -0.23, -1.57, 0.39, -1.06, 0.66, -0.53, -0.68, -1.2, -1.04, -1.03, 1.43, 0.03, 0.36, 1.42, 1.25, -1.35, -1.14, -0.77, 0.12, -0.35, 1.51, 0.32, -1.04, -0.73, -0.53, 0.83, -1.19, -0.32, -1.57, 0.91, 0.27, -0.25, -1.05, 0.08, 0.03, -1.17, -0.12, -1.32, -0.95, 1.29, -1.28, -0.77, 0.6, -0.76, -0.12, -2.49, -1.58, -1.19, -0.23, -0.02, -0.5, 0.14, 0.78, -0.18, -0.53, -0.37, 0.56, -0.09, -0.56, -0.19, 0.24, -1.25, -0.5, 0.18, -0.36, -0.92, -0.39, 0.74, -0.6, 0.47, -0.42, -0.86, -0.82, 0.42, -0.08, 1.21, 0.16], "report": "Means over 127 cells, each ± its standard error. Learned potentials melted, quenched and relaxed them, and r²SCAN relaxed their middles further.\nLeft out: 1 because the gap was under 0.2 eV.\nThreshold shift from the blank: −0.24 ± 0.07 V. Single cells scatter by 0.79 V, with quartiles of −0.76, −0.23 and +0.27 V.\nThat is a dipole of −0.18 ± 0.05 D for each added cation, counted positive where the hafnia's side is positive.\nFrom the stack with no layer, the shift would be −0.03 ± 0.07 V. At this dose that zero came nearer the measurements, on the three elements that were compared.\nFormal ionic charges on the same atoms, with no electronic screening, would give −0.43 ± 0.29 V from the blank.\nIn 4 of the cells, HSE06 at fixed atoms moves the shift by −0.02 ± 0.02 V. That isn't included.\nNo measured shift was compared for Nd.\nMeasured with Sc alone, in other stacks: −0.05 V for a whole film of its oxide, with fixed charge taken out (Adachi et al., ECS Transactions 11(4), 157, 2007).\nNd: effective coordination number 5.1, with Nd–O bonds of 2.38 Å. Of its oxygens, 50% also bind Si and 64% Hf. Its depths have a standard deviation of 1.5 Å.\nSc: effective coordination number 4.6, with Sc–O bonds of 2.06 Å. Of its oxygens, 45% also bind Si and 65% Hf. Its depths have a standard deviation of 1.6 Å.\nAgainst the stack with no layer, Si–O–Si bridges change by −1.6 ± 0.2 a cell, and oxygens on just one Si by +3.3 ± 0.4. Against the blank, whose HfO₂ itself opens about two bridges, they change by −0.1 ± 0.2 and +0.2 ± 0.4.\nThickness added to the stack with no layer: +1.20 ± 0.02 Å. The melt was held 1.27 Å taller, by an assumed 35.0 Å³ for each added cation with its oxygen, so this thickness mostly repeats an input.\nGap of the whole slab: 5.13 ± 0.05 eV, against 5.13 in the blank. It is r²SCAN's mean of 4.06 eV, plus the 1.08 eV that HSE06 adds in 4 of the cells.\nIn r²SCAN the highest filled state lies 95% on O, with 31% in the two unmelted outer layers. In r²SCAN the lowest empty state lies 42% on Hf, 41% on O, 9% on Sc, with 54% in the two unmelted outer layers. A state's shares are as our DFT code divides it among the atoms, and another division would give other shares.\nEnergy to take in a cation from Nd₂O₃ (space group 206, relaxed in r²SCAN in VASP) and Sc₂O₃ (space group 206, relaxed in r²SCAN in VASP): −0.20 ± 0.06 eV. It includes what the fast quench leaves in the glass.\nThe learned potential is poor for open 4f shells, so it melted La in place of Nd, and only the DFT relaxation tells the two apart. There Nd is trivalent, with its 4f electrons held in the core, so their levels are left out of the gap.\nThe blank's layer has as many cations as this one. What HSE06 adds to the blank is taken from a blank with eight. No cell was tested for whether bonds still join the silica to the hafnia.\nr²SCAN's root mean square force on the melted atoms was 0.21 eV/Å before it relaxed them. The largest force left in a cell has a median of 0.10 eV/Å, and is at most 1.84.", "notes_on_the_results": {"known_limit": "Where our DFT code holds a lanthanide's 4f shell in the core, it uses pslibrary's PAW files with an added f projector. That projector was set by agreement with VASP, so a repeat in VASP isn't wholly independent. "}, "run_times": ["melt and quench of 2 cells with the learned potential PET-MAD, 64 runs (154 atoms): 2,997 to 4,966 s each on 4 vCPUs (AMD EPYC, Intel Xeon).", "r²SCAN relaxation in our DFT code, 128 runs (154 atoms): 98 to 805 s each on 16 vCPUs (AMD EPYC, Intel Xeon).", "HSE06 single point in our DFT code, 4 runs (154 atoms): 372 to 585 s each on 16 vCPUs (AMD EPYC)."]}